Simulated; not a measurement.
{"fragment": "Ru(OH)F4", "formula": "RuHOF4", "face": "Ru(0001)", "about": "Part of a network of reactions for the thermal atomic layer deposition of Ru on itself. The slab was cut from the crystal at rev-vdW-DF2's lattice (a = 2.711, c = 4.276 Å), and is 6.4 Å thick, with its lowest 50% of atoms held. In rev-vdW-DF2's tests of this slab with Cl, CO and an adatom, a finer k-mesh than the energies' moved an energy of adsorption by up to 0.01 eV (0.5%), a wider cell (where the site was the same) by 0.01 eV (0.6%), and more held layers by 0.07 eV (3.3%), where the percentages are of those energies' mean size.", "method": "Plane-wave PAW DFT. rev-vdW-DF2 made the structures and vibrations, from starts that learned potentials proposed, and r²SCAN+rVV10, optB88-vdW and RPBE are single points on those structures. optB88-vdW is close kin to rev-vdW-DF2, so their agreement shows little, and RPBE has no dispersion, so it binds large fragments too weakly. A star marks what is adsorbed. Each fragment is alone in its cell on a clean face, where a film that grows is crowded and rough. Energies are electronic, with no zero-point energy unless they say so. The slab is Ru64, with its lowest 32 atoms held, in a cell of 1.02 nm² by 22.5 Å, with a dipole correction. Its k-mesh is 2×2 shifted for structures and 3×3 shifted for energies, which are extrapolated from a Gaussian smearing of 0.2 eV. Each energy had a search for lower electronic states. rev-vdW-DF2's also tested for a magnet, and the other methods have spin only where it found one. Free molecules and solids were relaxed in rev-vdW-DF2 too, in cells and meshes of their own, and each method has one cutoff for them and the slab. Atoms count as bonded within 1.22 times the sum of their covalent radii plus 0.1 Å, and hollows of different stacking aren't told apart. Wavenumbers are with the slab held still, so by the reduced mass the stretch of a bond to one of its atoms is too low, by up to about half where that atom is much the lighter.", "search": "The learned potential PET-MAD relaxed 112 starts, which were made by docking it at random sites. It then tried 96 changes to the lowest. Another learned potential relaxed 144 more starts. DFT relaxed 4 of the proposed structures.", "known_errors": ["Against 9 binding energies of H, O and small molecules on Ru, Rh and Ir, derived from measurements, the mean absolute error was 0.33 eV (29% of the mean size) in rev-vdW-DF2, 0.49 (43%) in r²SCAN+rVV10, 0.33 (29%) in optB88-vdW and 0.29 (25%) in RPBE. In rev-vdW-DF2, all of them were too strong. RPBE's error is mostly that of NH₃ and two alkanes, which it binds too weakly or not at all. In rev-vdW-DF2, 7 differences between them of over 0.2 eV (0.61 on average) were 25% off, and 100% had the right sign. So rev-vdW-DF2 missed our pass mark (0.2 eV and 25%, with differences under 50% off and 85% right in sign). Trends between faces are barely tested. No measured case had a halogen, a precursor or a large ligand, or was on Mo or a compound.", "In all 26 whole reactions that were checked against tabulated enthalpies (of metal halides, carbonyls and RuO₄), all four methods put the way from the gaseous precursor to the film too far uphill, by a mean 1.6 to 1.9 eV a molecule (47% to 57% of the mean size). Their spread doesn't show this error, and how it's shared among the steps is unknown.", "A random 75 early fragments were searched again, about three times as hard and from another seed. In rev-vdW-DF2 that found a state over 0.1 eV lower (3% of a mean formation energy) in 6 of them, by at most 0.8 eV. The larger ones among them had had about 50 to 65 starts on PET-MAD, where later ones have 112."], "first_starts_that_became_something_else_on_PET-MAD": {"Ru(OH)F3* + F*": 2, "RuF4* + OH*": 1}, "formation_energy_eV": {"reaction": "Ru(solid) + 4 HF(g) + H2O(g) → Ru(OH)F4* + 2.5 H2(g)", "rev-vdW-DF2": -0.35, "r²SCAN+rVV10": -1.12, "optB88-vdW": -0.77, "RPBE": 1.18, "range": "2.30 eV, 269% of their mean size (0.77 eV without RPBE)", "signs": "differ, but only by RPBE's"}, "in_rev-vdW-DF2": {"bonded": "Ru to 3 Ru; F to 1 Ru (×3); O to 1 Ru", "bonds_to_the_slab_Å": {"Ru1–Ru(s)": [2.53, 2.54, 2.87], "F2–Ru(s)": [2.14], "F4–Ru(s)": [2.09], "F5–Ru(s)": [2.12], "O6–Ru(s)": [2.09]}, "own_bonds_Å": {"Ru1–F2": 2.01, "Ru1–F3": 1.89, "Ru1–F4": 2.11, "Ru1–F5": 2.01, "Ru1–O6": 2.0, "O6–H7": 0.98}, "bader_charge_e": -1.36, "bader_charges_e": {"Ru1": 1.4, "F2": -0.6, "F3": -0.54, "F4": -0.62, "F5": -0.59, "O6": -0.97, "H7": 0.56}, "work_function_eV": {"clean": 5.3, "with_it": 6.17}, "d_band_centre_of_the_bonded_atoms_when_clean_eV": -1.46, "largest_move_of_a_slab_atom_Å": 0.14, "wavenumbers_cm-1": "57 73 84 131 145 165 188 199 212 292 321 335 372 397 454 481 509 588 634 869 3557", "poses_and_their_eV_above_it_on_the_structures_mesh": [["Ru to 3 Ru; F to 1 Ru (×3); O to 1 Ru", 0.0], ["Ru to 3 Ru; F to 1 Ru (×3); O to 1 Ru", 0.02], ["Ru to 3 Ru; F to 1 Ru (×3); O to 1 Ru", 0.18]], "structure_Å": "Ru1 0.00 0.00 2.07; F2 -0.98 -1.76 2.09; F3 -0.18 0.07 3.96; F4 -1.83 1.05 2.07; F5 0.88 1.80 2.08; O6 1.77 -0.93 2.18; H7 1.68 -1.80 2.61; Ru(s) -1.03 -1.11 0.05; Ru(s) 1.80 -1.03 0.09; Ru(s) 0.44 1.46 0.04; Ru(s) -2.29 1.32 0.04"}, "run_times": ["a search for a fragment's poses with the learned potential PET-MAD (71 atoms): 399 s on 16 vCPUs (AMD EPYC).", "relaxations with a learned potential, and not DFT (71 atoms): 29 s on one shared H100.", "rev-vdW-DF2 relaxation of a slab, 5 runs (64 to 71 atoms): 29 to 215 s each on 16 vCPUs (AMD EPYC).", "rev-vdW-DF2 single point on a slab, with a search for lower electronic states, 3 runs (64 to 71 atoms): 16 to 383 s each on 16 vCPUs (AMD EPYC).", "r²SCAN+rVV10 single point on a slab, with a search for lower electronic states, 2 runs (64 to 71 atoms): 130 to 192 s each on 16 vCPUs (AMD EPYC).", "optB88-vdW single point on a slab, with a search for lower electronic states, 2 runs (64 to 71 atoms): 32 to 49 s each on 16 vCPUs (AMD EPYC).", "RPBE single point on a slab, with a search for lower electronic states, 2 runs (64 to 71 atoms): 24 to 51 s each on 16 vCPUs (AMD EPYC, Intel Xeon).", "rev-vdW-DF2 force constants of an adsorbate by finite differences in the DFT code, 2 runs (71 atoms): 233 to 373 s each on 16 vCPUs (AMD EPYC)."]}